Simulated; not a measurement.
{"formula": "Tl2HgSiSe4", "space_group": "I-42m", "property": "piezoelectric response", "method": {"name": "r²SCAN+rVV10, from the Berry phases and stresses of strained cells, the Born charges and the vibrations at Γ, at 0 K, with the response to a field in r²SCAN", "program": "dft", "known_error": "In our tests of r²SCAN on three crystals like wurtzite, d₃₃ was 2 to 20% from the measured one, and a soft crystal's coefficients, or those whose electrons' and atoms' parts largely cancel, can be much further off."}, "notes": ["The coefficients are the independent ones of one domain, in Voigt's notation, with x along a and y in the plane of a and b. e is for a held strain, and d for a free crystal. Both change sign in the inverted crystal.", "The values leave out spin–orbit coupling.", "The remaining notes are on the crystal's structure and ground state.", "Without spin–orbit coupling, a narrow gap in r²SCAN+rVV10 of a compound of Sb, Te, Hg or Tl can be too wide as well as too narrow.", "With spin–orbit coupling a gap in r²SCAN+rVV10 is usually too narrow, so it needn't be nearer the real one than the gap without."], "structure": {"cell": {"a": 7.969, "c": 6.744}, "sites": [["Tl", "4c", 0, 0.5, 0], ["Hg", "2a", 0, 0, 0], ["Si", "2b", 0, 0, 0.5], ["Se", "8i", 0.1627, 0.1627, 0.294]], "relaxed_in": "r²SCAN+rVV10", "starting_structure": "a calculated one from the Materials Project"}, "values": {"largest_longitudinal_e_C_per_m2": 0.54, "largest_longitudinal_d_pC_per_N": 25.9, "largest_shear_d_pC_per_N": 47.2, "size_of_hydrostatic_d_pC_per_N": 0.0, "largest_longitudinal_g_mV_m_per_N": 107, "largest_thickness_coupling_k2_percent": 2.7, "largest_shear_thickness_coupling_k2_percent": 9.8, "largest_clamped_film_e31f_C_per_m2": 0.74, "largest_harvesting_figure_GPa": 2.4, "e_C_per_m2": {"e14": 0.49, "e36": 0.42}, "d_pC_per_N": {"d14": 47.2, "d36": 39.9}, "elastic_constants_GPa": {"C11": 48.5, "C12": 23.1, "C13": 19.8, "C33": 80.5, "C44": 10.3, "C66": 10.6}}, "ground_state": {"method": "r²SCAN+rVV10", "program": "dft", "energy_above_hull_meV_per_atom": 0, "magnetic_order": "none"}, "notes_on_the_results": {"notes": ["The longitudinal e is largest in size along (x, y, z) = (0.58, 0.58, 0.58), at +0.54 C/m². Of that, −0.10 comes from the electrons with the atoms held, and +0.64 from the atoms' shifts.", "A plate's most nearly longitudinal thickness vibration has a coupling k² of up to 2.7%, with the plate's normal along (x, y, z) = (0.60, 0.60, 0.52). Along it, the static permittivity with the cell held is 24.7, and the stiffness against stretching is 47 GPa. A shear thickness vibration's k² is up to 9.8%, with the normal along the lattice's [110]. Its motion is along (x, y, z) = (0.00, 0.00, 1.00), with an e of 0.49 C/m² in size and a stiffness at zero field of 10.3 GPa. The static permittivity along that normal is 23.8.", "In a film that its substrate holds in the plane, the transverse coefficient e₃₁,f, which is the charge on its faces for a stretch in the plane, is up to 0.74 C/m² in size, with the film's normal along (x, y, z) = (0.66, 0.66, 0.37). With that normal, e₃₁,f is −0.74 C/m² for a stretch along (x, y, z) = (−0.26, −0.26, 0.93), against −0.37 for one across that. Of the −0.74, +0.18 comes from the electrons with the atoms held, and −0.92 from the atoms' shifts. The harvesting figure e₃₁,f²/ε is up to 2.4 GPa, with the normal along (x, y, z) = (0.65, 0.65, 0.38), where the film's relative permittivity is 25.3.", "In size, the largest longitudinal d is 25.9 pC/N, along (x, y, z) = (0.58, 0.58, 0.58). The largest voltage coefficient g of a plate with electrodes on its faces, which is d over the free crystal's permittivity, both along its normal, is 107 mV m/N, along (x, y, z) = (0.58, 0.58, 0.57). The largest shear coefficient of any cut is 47.2 pC/N in size, with the field along a, and the shear in the plane normal to the field. The crystal isn't polar, so an equal pressure on all sides gives no polarisation."]}, "run_times": {"this_property": ["r²SCAN+rVV10 finite-difference Γ-point phonons with their ground state, 2 runs (8 atoms): 34 s (5×5×5 k-mesh) and 2.5 min (8×8×8 k-mesh) on 16 vCPUs (AMD EPYC).", "r²SCAN DFPT permittivity and Born charges with their ground state (8 atoms, 5×5×5 k-mesh, further k-points of its own for the field's response): 22 s on 16 vCPUs (AMD EPYC).", "r²SCAN+rVV10 single point with Berry-phase polarisation, 5 runs (8 atoms, 5×5×5 k-mesh): 16 to 26 s each on 4 vCPUs (AMD EPYC), summing to 1.8 min.", "Together these used 62 vCPU-minutes."]}}